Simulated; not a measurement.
{"series": "Capture at the levels of Ca_Y in bixbyite Y₂O₃", "what_changes": "the charge", "about": "These values are gathered from the members' own records, and the series may have further members that aren't given here. A pair of members is compared in the methods that have both. The methods disagree on it if two put it in opposite orders, each by more than any stated margin, and it's otherwise too close to tell if one is within that margin. Signs are counted likewise. A percentage is null where the mean size is within the margin. Agreement between methods doesn't show that they're right.", "quantities": [{"quantity": "the level above the valence band, in eV", "methods_and_checks": ["DFT, in supercells of 120 to 224 sites, with the screened hybrid HSE06, r²SCAN with 1/ε∞ of exact exchange (DD-r²SCAN), the middle-range hybrid HISS and plain r²SCAN. Each has its own band edges and its own curves, along the line between the two charges' minima. A small v is a vacancy. HSE06's levels passed their lab check, missing 55 measured ones, mostly in Si, Ge and GaN, by 0.13 eV on average (10% of the gap), while HISS's and r²SCAN's failed it. HSE06's differences within a host missed by 0.14 eV, nearly their own mean size, its only three in oxides were about 0.4 eV too shallow, and no gate oxide or silicon nitride was checked."], "members": [{"member": "(+1/0)", "note": "It lies on site 1 of Y's 2 kinds (6 O at a mean 2.28 Å in the crystal). Its own record has further notes. The search for starts, in HSE06 or r²SCAN, met a state well under its own lowest Ca_Y(+1), at this charge or another, in which the host had rearranged further or another defect had formed. That state wasn't taken as a start. The search for starts, in HSE06 or r²SCAN, met a state well under its own lowest Ca_Y(0), at this charge or another, in which the host had rearranged further or another defect had formed. That state wasn't taken as a start.", "HSE06": 0.38, "DD-r²SCAN": 1.11, "HISS": 0.9}, {"member": "(0/-1)", "note": "It lies on site 1 of Y's 2 kinds (6 O at a mean 2.28 Å in the crystal). Its own record has further notes. The search for starts, in HSE06 or r²SCAN, met a state well under its own lowest Ca_Y(0), at this charge or another, in which the host had rearranged further or another defect had formed. That state wasn't taken as a start.", "HSE06": 0.61, "DD-r²SCAN": 1.35, "HISS": 1.14, "r²SCAN": 0.14}], "agreement": {"margin": 0.03, "all methods": {"on_each_member's_sign": {"agree": 2, "disagree": 0}, "on_each_pair's_order": {"disagree": 0}}, "DD-r²SCAN against HSE06": {"on_each_member's_sign": {"agree": 2, "disagree": 0}, "on_each_pair's_order": {"disagree": 0}, "mean_difference": 0.735, "mean_absolute_difference_as_percent_of_the_mean_size": 148.5, "mean_absolute_difference_in_changes_between_members_as_percent_of_their_mean_size": 4.3}, "HISS against HSE06": {"on_each_member's_sign": {"agree": 2, "disagree": 0}, "on_each_pair's_order": {"disagree": 0}, "mean_difference": 0.525, "mean_absolute_difference_as_percent_of_the_mean_size": 106.1, "mean_absolute_difference_in_changes_between_members_as_percent_of_their_mean_size": 4.3}}}, {"quantity": "the mean of the two charges' relaxation energies, in eV", "methods_and_checks": ["DFT, in supercells of 120 to 224 sites, with the screened hybrid HSE06, r²SCAN with 1/ε∞ of exact exchange (DD-r²SCAN), the middle-range hybrid HISS and plain r²SCAN. Each has its own band edges and its own curves, along the line between the two charges' minima. A small v is a vacancy. These missed their lab check: 20 in HSE06, mostly in GaN, were too large by 0.17 eV on average (53% of their mean), as an offset and not a factor, though changes within a host were good to 28%."], "members": [{"member": "(+1/0)", "note": "It lies on site 1 of Y's 2 kinds (6 O at a mean 2.28 Å in the crystal). Its own record has further notes. HSE06's, DD-r²SCAN's and HISS's rest on an extended curve.", "HSE06": 1.09, "DD-r²SCAN": 1.31, "HISS": 1.38}, {"member": "(0/-1)", "note": "It lies on site 1 of Y's 2 kinds (6 O at a mean 2.28 Å in the crystal). Its own record has further notes. HSE06's, DD-r²SCAN's, HISS's and r²SCAN's rest on an extended curve.", "HSE06": 1.13, "DD-r²SCAN": 1.31, "HISS": 1.38, "r²SCAN": 0.31}], "agreement": {"margin": 0.03, "all methods": {"on_each_member's_sign": {"agree": 2, "disagree": 0}, "on_each_pair's_order": {"agree": 0, "disagree": 0}}, "DD-r²SCAN against HSE06": {"on_each_member's_sign": {"agree": 2, "disagree": 0}, "on_each_pair's_order": {"agree": 0, "disagree": 0}, "mean_difference": 0.2, "mean_absolute_difference_as_percent_of_the_mean_size": 18.0, "mean_absolute_difference_in_changes_between_members_as_percent_of_their_mean_size": 100.0}, "HISS against HSE06": {"on_each_member's_sign": {"agree": 2, "disagree": 0}, "on_each_pair's_order": {"agree": 0, "disagree": 0}, "mean_difference": 0.27, "mean_absolute_difference_as_percent_of_the_mean_size": 24.3, "mean_absolute_difference_in_changes_between_members_as_percent_of_their_mean_size": 100.0}}}, {"quantity": "the classical barrier to capturing a hole, in eV, where the level is in the gap and the curves give one under 2.5", "methods_and_checks": ["DFT, in supercells of 120 to 224 sites, with the screened hybrid HSE06, r²SCAN with 1/ε∞ of exact exchange (DD-r²SCAN), the middle-range hybrid HISS and plain r²SCAN. Each has its own band edges and its own curves, along the line between the two charges' minima. A small v is a vacancy. These missed their lab check: half of 16 in HSE06 were 0.12 to 2.3 eV where the measured activation energy is under 0.09, so a high one doesn't show that the real capture is slow."], "members": [{"member": "(+1/0)", "note": "It lies on site 1 of Y's 2 kinds (6 O at a mean 2.28 Å in the crystal). Its own record has further notes. HSE06's, DD-r²SCAN's and HISS's rest on an extended curve.", "DD-r²SCAN": 0.0, "HISS": 0.04}, {"member": "(0/-1)", "note": "It lies on site 1 of Y's 2 kinds (6 O at a mean 2.28 Å in the crystal). Its own record has further notes. HSE06's, DD-r²SCAN's, HISS's and r²SCAN's rest on an extended curve.", "HSE06": 0.04, "DD-r²SCAN": 0.01, "HISS": 0.01, "r²SCAN": 0.02}]}]}